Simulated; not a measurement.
{"title": "H₂O breaking the Si–Si chain bond of (*Si)(*SiH)₂Si(OH), with NH₃ as the proton's relay, on Si(110), with one H on each top Si atom", "sort": "cleavage of a chain bond", "process": "chemical etching, by neutral molecules or atoms in a vacuum, with no ions, light or solvent", "equation": "(*Si)(*SiH)₂Si(OH) + H₂O(g) + NH₃(g) → (*Si)(*SiH)Si(OH)₂ + *SiH₂ + NH₃(g)", "notation": "A star marks an atom that is bound to the rest of the solid, a dot a dangling bond, and (g) one molecule or atom in the gas.", "surface": "Si(110), with one H on each top Si atom. On the reacting Si atom, OH took the place of H.", "molecules": ["H₂O, water", "NH₃, ammonia"], "series": [{"series": "A molecule breaks one of a surface atom's bonds (the etchant: H₂O; the surface: Si(110), with one H on each top Si atom; the site: 1; the bond: to *SiH (a chain bond); the atom's end groups: (OH); the atom's bonds to the solid: 3)", "what_changes": "the proton's relay", "here": "NH₃"}, {"series": "A molecule breaks one of a surface atom's bonds (the etchant: H₂O; the proton's relay: NH₃; the surface: Si(110), with one H on each top Si atom; the site: 1; the atom's end groups: (OH); the atom's bonds to the solid: 3; the kind of bond: one to the solid)", "what_changes": "the bond", "here": "to *SiH (a chain bond)"}, {"series": "A molecule breaks one of a surface atom's bonds (the etchant: H₂O; the proton's relay: NH₃; the atom's end groups: (OH); the atom's bonds to the solid: 3; the kind of bond: one to the solid)", "what_changes": "the surface and its site, and where an atom has unlike bonds the one that breaks", "here": "Si(110), with one H on each top Si atom; site 1; (*Si)(*SiH)₂Si(OH); bond to *SiH (a chain bond)"}, {"series": "A molecule breaks one of a surface atom's bonds (the etchant: H₂O; the proton's relay: NH₃; the surface: Si(110), with one H on each top Si atom; the site: 1; the atom's end groups at first: (OH); the kind of bond: one to the solid; the earlier steps' gas: H₂O)", "what_changes": "the number of earlier steps on that atom, and where an atom has unlike bonds the one that breaks", "here": "0, (*Si)(*SiH)₂Si(OH), bond to *SiH (a chain bond)"}], "method": {"slab": "The slab was cut from the bulk crystal, with 5 atomic layers and an H-capped back. The lowest layer and its H are held. For this record DFT relaxed all but the 24 held atoms of the slab's 85 (Si₆₀H₂₄O), in a periodic cell of 11.53 by 10.87 Å at 90° (1.25 nm²) that is 27.5 Å high. The cell's sides and the held atoms' places were set beforehand, with our DFT code, another plane-wave PAW code.", "dft": "Plane-wave PAW DFT in VASP 6.6.1, with a cutoff of 500 eV, a 2×2 mesh of k-points shifted from Γ by 0.5 and 0.5 of a step, Gaussian smearing of 0.01 eV and a dipole correction. Each gas is one molecule in a box, at the same cutoff. The PAW datasets are VASP's H_GW, N_GW_new, O_GW_new and Si, whose projectors are applied in real space on slabs. Structures were converged on r²SCAN+rVV10's own forces, to 0.03 eV/Å unless a doubt says otherwise, by our optimiser, in which a learned potential only chooses the next point. Each energy is then a single point from a fresh start, with its total moment held at a whole number. Where a closed shell on a slab had orbitals that polarise easily, or a narrow gap, a start with opposed moments was tried too, and a triplet if that won, if the gap was narrow or, in r²SCAN+rVV10, if one atom had filled and empty levels close together. A molecule with a small gap was tried at other total moments. Other methods began from r²SCAN+rVV10's moments, and on a slab kept an open shell's total. The lowest state is given, and that search can miss a lower one. The values in HSE06-D3(BJ), rev-vdW-DF2 and RPBE are such single points on r²SCAN+rVV10's structures, and not those methods' own minima or saddles. RPBE has no dispersion term, so can put a state that dispersion binds, as it does a large adsorbed molecule, far too high. Short launches in RPBE start each run, seed its spins, and print the charges of r²SCAN+rVV10's orbitals, which they then hold still. Their energies and forces, of which VASP can warn, aren't used. HSE06's exact exchange is on VASP's coarser grid (PRECFOCK = Fast), which by an estimate puts about 1% of such cases off by 0.02 to 0.05 eV, or over 10% of a small value.", "search": "Paths were searched with the potential PET-MAD (PET-MAD-S 1.6, learned from r²SCAN without spin), with D3(BJ) added. From 2 choices of reacting atoms it relaxed 161 poses with the bonds half made, tried to climb from 11 of them to saddles, and drove the bonds from 42 other starts, and found 6 paths, repeats included. One of the lowest paths was then tried in DFT. Each saddle has a negative curvature in DFT, and was followed down on both sides. A lower path, or another reaction altogether, may exist. Any barrier between the gas and the path's start wasn't searched for in DFT. Beside those counts, a second search from 28 new starts, with another learned potential, offered DFT no further path. The lowest product was also sought by a second search, from new starts. Adsorbed forms were then sought again, by 236 relaxations on PET-MAD, this time also keeping those in which a proton passes to a base. DFT relaxed none of the new forms.", "clusters": "A value “on a cluster” is the slab's in HSE06-D3(BJ), plus the named method's less HSE06-D3(BJ)'s on H19NO2Si6, which is cut from each structure around the reacting atoms, with H on its 10 cut bonds. A gas is its own cluster. Those runs are PySCF's, all-electron and scalar-relativistic (X2C), with density fitting and no counterpoise correction. The functionals are in x2c-TZVPPall with added diffuse functions, and the VV10 and rVV10 terms are evaluated on densities that were converged without them. CCSD(T) is on restricted Hartree–Fock orbitals in x2c-TZVPPall, with a frozen core, and without the empty natural orbitals that MP2 and HSE06 hardly fill. MP2 adds those orbitals and the step to x2c-QZVPPall with diffuse functions, without extrapolating. Whatever the cluster leaves out, such as most of a molecule's binding by dispersion, stays the hybrid's. As a test of the cut, the change from r²SCAN+rVV10 to HSE06-D3(BJ) in the barrier differs by 0.01 eV between cluster and slab, or 1% of that value. In six steps of deposition, ωB97M-V's values on a cluster lay a mean 0.07 eV (6%) from its values on the whole slab in our DFT code, mostly binding more, and 0.19 eV (25%) for one adsorption.", "zero_point_terms": "They are harmonic, from the vibrations of 18 atoms at and around the reacting bonds, with all the others held. DFT's are from central differences of 0.03 Å, which soften the turning of an X–H, so that a free H₂'s or HF's reads up to about 200i cm⁻¹. "}, "known_errors": ["Where 17 saddles from the same search were set against experiments, mostly for small molecules on silicon and metals, r²SCAN+rVV10's energy from the gas was off by 0.38 eV on average (70% of their mean size), and too low in 16. Against seven measured activation energies of eliminations from silanes, halodisilanes and germanes in the gas, r²SCAN+rVV10 with zero-point terms was off by 0.18 eV on average (8%), and missed our mark on the changes between like reactions (0.28 eV off, or about 100% of their mean size). On those molecules ωB97M-V (7%) and CCSD(T) (5%) met our marks. The highest step of one atom's removal didn't predict the measured activation energies of eight whole etches of Si and SiO₂, and missed our mark. Three of those, all by halogens or their atoms, had a stage for which no path to a stable product was found, and the other five were off by 0.8 eV on average (about 80%). These checks, and any counts of repeated searches, are from calculations in our DFT code, another code. The quickest 26 of 28 steps that were searched afresh in both codes had the same sort of outcome, though in one a search found only a part of the path. Their r²SCAN+rVV10 barriers and other energies differed by a mean 0.018 eV (under 2%), and by at most 0.05 eV but for two reaction energies (0.13 and 0.28 eV), whose searches probably found different products. The other 2 weren't compared.", "In a random 44 steps with a whole barrier, a harder search from another seed moved that by a mean 0.04 eV (3%), and lowered no highest saddle by over 0.05 eV, but in two it found only a barrier 0.3 or 0.5 eV (5 or 48%) higher. Of eight with a partial or stray path, it lowered one by 1.05 eV (75% of those barriers' mean). Of 11 with no barrier, it gave a saddle in one. ", "Energies are electronic ones, extrapolated to no smearing, with no zero-point, thermal or entropy terms and no spin–orbit coupling. They hold for this slab and coverage, and the slab's size wasn't varied for this case.", "A lower adsorbed form may still lie nearby. "], "reacting_bonds": {"mechanism_searched": "The reacting Si atom gains OH, and the Si atom from which it parts gains H. The proton goes by way of NH₃, which takes it and gives up one of its own.", "site_and_mechanism": "by a relay", "bonds_to_form": ["Si49–O86", "N89–H87", "Si58–H90"], "bonds_to_break": ["O86–H87", "N89–H90", "Si49–Si58"]}, "outcome": "One saddle was found on the path.", "values": [{"quantity": "barrier", "definition": "The energy of the saddle less that of the adsorbed complex. The path itself starts 0.04 eV above the latter, and no barrier between those two was calculated.", "eV": {"r²SCAN+rVV10": 2.21, "CCSD(T) on a cluster": 2.54, "HSE06-D3(BJ)": 2.45, "rev-vdW-DF2": 2.14, "RPBE": 2.61, "ωB97M-V on a cluster": 2.44}, "agreement": "The slab's 3 methods with dispersion span 0.31 eV, or 14% of r²SCAN+rVV10's value.", "zero_point_term_to_add_eV": {"r²SCAN+rVV10": -0.1}}, {"quantity": "saddle's energy from the gas", "definition": "The energy of the saddle less that of the reactants apart. It's negative where the saddle lies below the gas's level.", "eV": {"r²SCAN+rVV10": 1.25, "CCSD(T) on a cluster": 1.73, "HSE06-D3(BJ)": 1.53, "rev-vdW-DF2": 1.22, "RPBE": 2.18, "ωB97M-V on a cluster": 1.6}, "agreement": "The slab's 3 methods with dispersion agree on the sign, and span 0.31 eV, or 25% of r²SCAN+rVV10's value. RPBE, without dispersion, has the same sign as r²SCAN+rVV10.", "zero_point_term_to_add_eV": {"r²SCAN+rVV10": 0.07}}, {"quantity": "reverse barrier", "definition": "The energy of the saddle less that of the path's end.", "eV": {"r²SCAN+rVV10": 1.59, "CCSD(T) on a cluster": 1.99, "HSE06-D3(BJ)": 1.71, "rev-vdW-DF2": 1.45, "RPBE": 1.48, "ωB97M-V on a cluster": 1.99}, "agreement": "The slab's 3 methods with dispersion span 0.26 eV, or 16% of r²SCAN+rVV10's value.", "zero_point_term_to_add_eV": {"r²SCAN+rVV10": -0.04}}, {"quantity": "adsorption energy", "definition": "The energy of the adsorbed complex less that of the reactants apart. It's negative where the gas binds, before it reacts. Only places near the reacting sites were searched.", "eV": {"r²SCAN+rVV10": -0.96, "CCSD(T) on a cluster": -0.81, "HSE06-D3(BJ)": -0.92, "rev-vdW-DF2": -0.92, "RPBE": -0.43, "ωB97M-V on a cluster": -0.84}, "agreement": "The slab's 3 methods with dispersion agree on the sign, and span 0.04 eV, or 4% of r²SCAN+rVV10's value. RPBE, without dispersion, has the same sign as r²SCAN+rVV10.", "zero_point_term_to_add_eV": {"r²SCAN+rVV10": 0.16}}, {"quantity": "reaction energy", "definition": "The energy of the products apart less that of the reactants apart. It's negative where the step releases energy. The surface after was relaxed from this path's end, and may not be in its lowest form.", "eV": {"r²SCAN+rVV10": 0.22, "CCSD(T) on a cluster": 0.21, "HSE06-D3(BJ)": 0.35, "rev-vdW-DF2": 0.32, "RPBE": 0.98, "ωB97M-V on a cluster": 0.1}, "agreement": "The slab's 3 methods with dispersion agree on the sign, and span 0.13 eV, or 59% of r²SCAN+rVV10's value. RPBE, without dispersion, has the same sign as r²SCAN+rVV10.", "zero_point_term_to_add_eV": {"r²SCAN+rVV10": 0.03}}, {"quantity": "reaction energy to the lowest product found", "definition": "The same equation's energy, to the lowest product of a separate search over sites and conformers, which a learned potential proposed and DFT relaxed. No path to that product was calculated. This case's series take this value. Its route or site: by a relay. In it Si49 is bonded to O84, O86, Si56 and Si46; Si58 is bonded to H81, H90, Si40 and Si51; O86 is bonded to H88 and Si49; H90 is bonded to Si58.", "eV": {"r²SCAN+rVV10": 0.1, "HSE06-D3(BJ)": 0.23, "rev-vdW-DF2": 0.21, "RPBE": 0.83}, "agreement": "The slab's 3 methods with dispersion agree on the sign, and span 0.13 eV. RPBE, without dispersion, has the same sign as r²SCAN+rVV10."}, {"quantity": "reaction energy before anything leaves", "definition": "The energy of the path's end less that of the reactants apart.", "eV": {"r²SCAN+rVV10": -0.34, "CCSD(T) on a cluster": -0.26, "HSE06-D3(BJ)": -0.18, "rev-vdW-DF2": -0.22, "RPBE": 0.7, "ωB97M-V on a cluster": -0.39}, "agreement": "The slab's 3 methods with dispersion agree on the sign, and span 0.16 eV, or 47% of r²SCAN+rVV10's value. RPBE, without dispersion, has the opposite sign to r²SCAN+rVV10.", "zero_point_term_to_add_eV": {"r²SCAN+rVV10": 0.11}}, {"quantity": "desorption energy of what leaves", "definition": "The energy of the products apart less that of the path's end. It includes the surface's relaxation afterwards, and no barrier to it was searched for.", "eV": {"r²SCAN+rVV10": 0.55, "CCSD(T) on a cluster": 0.48, "HSE06-D3(BJ)": 0.53, "rev-vdW-DF2": 0.54, "RPBE": 0.28, "ωB97M-V on a cluster": 0.49}, "agreement": "The slab's 3 methods with dispersion agree on the sign, and span 0.02 eV, or 4% of r²SCAN+rVV10's value. RPBE, without dispersion, has the same sign as r²SCAN+rVV10.", "zero_point_term_to_add_eV": {"r²SCAN+rVV10": -0.08}}], "rate_constants": {"about": "log₁₀ of rates in s⁻¹ over one saddle at one site, by harmonic transition-state theory. Each takes its method's energies, and r²SCAN+rVV10's quantum vibrations of the atoms that the zero-point terms cover, with those under 50 cm⁻¹ raised to that. The spread is that of the methods with dispersion. It isn't the whole error, since tunnelling, other paths, anharmonic motion and the other atoms' entropy are left out. None is given where a barrier is too low for the theory, or from a molecule that the method binds by under 3kT. They haven't been checked against measurements, and aren't rates of growth or etching.", "tables": [{"of": "From the adsorbed complex over the saddle. The molecule can desorb instead, so this doesn't rank gases by how readily they react.", "rates": [{"celsius": 25, "log10_per_second": {"r²SCAN+rVV10": -24.8, "CCSD(T) on a cluster": -30.3, "HSE06-D3(BJ)": -28.8, "rev-vdW-DF2": -23.6, "RPBE": -31.5, "ωB97M-V on a cluster": -28.7}, "spread_in_decades": 6.7}, {"celsius": 250, "log10_per_second": {"r²SCAN+rVV10": -9.5, "CCSD(T) on a cluster": -12.7, "HSE06-D3(BJ)": -11.8, "rev-vdW-DF2": -8.9, "RPBE": -13.4, "ωB97M-V on a cluster": -11.8}, "spread_in_decades": 3.8}, {"celsius": 600, "log10_per_second": {"r²SCAN+rVV10": -1.4, "CCSD(T) on a cluster": -3.3, "HSE06-D3(BJ)": -2.8, "rev-vdW-DF2": -1.0, "RPBE": -3.7, "ωB97M-V on a cluster": -2.7}, "spread_in_decades": 2.3}]}, {"of": "Backwards from the path's end over the saddle. The molecule can desorb instead, so this doesn't rank gases by how readily they react.", "rates": [{"celsius": 25, "log10_per_second": {"r²SCAN+rVV10": -14.6, "CCSD(T) on a cluster": -21.4, "HSE06-D3(BJ)": -16.7, "rev-vdW-DF2": -12.2, "RPBE": -12.8, "ωB97M-V on a cluster": -21.4}, "spread_in_decades": 9.2}, {"celsius": 250, "log10_per_second": {"r²SCAN+rVV10": -3.3, "CCSD(T) on a cluster": -7.3, "HSE06-D3(BJ)": -4.5, "rev-vdW-DF2": -2.0, "RPBE": -2.3, "ωB97M-V on a cluster": -7.2}, "spread_in_decades": 5.3}, {"celsius": 600, "log10_per_second": {"r²SCAN+rVV10": 2.7, "CCSD(T) on a cluster": 0.3, "HSE06-D3(BJ)": 2.0, "rev-vdW-DF2": 3.5, "RPBE": null, "ωB97M-V on a cluster": 0.4}, "spread_in_decades": 3.2}]}]}, "states": {"about": "All of these are r²SCAN+rVV10's, unless a key names another method. An atom's number is its place in the cell, and a bonded neighbour is any atom within about 1.3 times the sum of the covalent radii, which at a saddle can be a mere contact. Energies count from the surface before the step, with any arriving gas far away. An imaginary wavenumber is from DFT's curvature along a direction that the optimiser's model gave, so its size is roughly a lower limit. Stiff vibrations are the harmonic ones above 1300 cm⁻¹, of the atoms around the reacting bonds alone. A slab's gap and edges are those of the whole thin slab at its k-points, surface states and underside included, so they aren't the material's own. Those points omit Γ, so they can overstate even the slab's gap, and serve only to compare states. Where a molecule has no bound empty level, its LUMO is a state of its box. The dipole is the whole cell's, and is positive where its positive end is on top. Bader's charges are left out where their basins were doubtful, and on a slab with covalent bonds between like atoms, where their signs can mislead. Hirshfeld's are on another scale, and are usually several times smaller. ", "in_order": [{"state": "the surface before the step", "is": "a minimum", "lengths_Å": {"Si49–Si58": 2.35}, "stiff_vibrations_per_cm": [2144, 2147, 2154, 3749], "bonded_neighbours_Å": {"Si49": "O84 1.66, Si58 2.35, Si56 2.35, Si46 2.35", "Si58": "H81 1.49, Si51 2.34, Si49 2.35, Si40 2.35"}, "hirshfeld_charges_e": {"Si49": 0.16, "Si58": 0.07}, "gap_eV": {"r²SCAN+rVV10": 2.07, "HSE06-D3(BJ)": 2.51}, "band_edges_from_the_vacuum_eV": {"r²SCAN+rVV10": {"highest_filled": -5.38, "lowest_empty": -3.31}, "HSE06-D3(BJ)": {"highest_filled": -5.63, "lowest_empty": -3.12}}, "dipole_e_Å": -0.05}, {"state": "the first arriving gas", "is": "a molecule of H₂O", "lengths_Å": {"O86–H87": 0.96}, "stiff_vibrations_per_cm": [1629, 3778, 3882], "bonded_neighbours_Å": {"O86": "H87 0.96, H88 0.96", "H87": "O86 0.96"}, "hirshfeld_charges_e": {"O86": -0.31, "H87": 0.15}, "homo_lumo_gap_eV": {"r²SCAN+rVV10": 7.19, "HSE06-D3(BJ)": 7.95}}, {"state": "the second arriving gas", "is": "a molecule of NH₃", "lengths_Å": {"N89–H90": 1.01}, "stiff_vibrations_per_cm": [1663, 1665, 3449, 3570, 3574], "bonded_neighbours_Å": {"N89": "H91 1.01, H90 1.01, H92 1.01", "H90": "N89 1.01"}, "hirshfeld_charges_e": {"N89": -0.3, "H90": 0.1}, "homo_lumo_gap_eV": {"r²SCAN+rVV10": 6.21, "HSE06-D3(BJ)": 6.75}}, {"state": "the adsorbed complex", "is": "a minimum off the path, the lowest that was found with the gas whole, which may lie at another site", "energy_eV": -0.96, "lengths_Å": {"N89–H87": 1.79, "O86–H87": 1.0, "N89–H90": 1.02, "O86–H85": 1.66, "O86–O84": 2.65}, "bonded_neighbours_Å": {"O84": "H85 0.99, Si49 1.64", "H85": "O84 0.99", "O86": "H88 0.96, H87 1.00", "H87": "O86 1.00", "N89": "H91 1.01, H90 1.02, H92 1.02", "H90": "N89 1.02"}, "hirshfeld_charges_e": {"O84": -0.3, "H85": 0.1, "O86": -0.26, "H87": 0.1, "N89": -0.21, "H90": 0.12}, "gap_eV": {"r²SCAN+rVV10": 2.07, "HSE06-D3(BJ)": 2.51}, "dipole_e_Å": 0.26}, {"state": "the path's start", "is": "a minimum", "energy_eV": -0.92, "lengths_Å": {"Si49–O86": 3.64, "N89–H87": 1.77, "Si58–H90": 4.05, "O86–H87": 1.0, "N89–H90": 1.01, "Si49–Si58": 2.36}}, {"state": "the saddle", "is": "a saddle", "energy_eV": 1.25, "lengths_Å": {"Si49–O86": 1.74, "N89–H87": 1.01, "Si58–H90": 1.67, "O86–H87": 2.06, "N89–H90": 1.66, "Si49–Si58": 2.68}, "angles_deg": {"H87–O86–Si49": 102, "Si58–Si49–O86": 94, "O86–H87–N89": 120, "H90–N89–H87": 98, "N89–H90–Si58": 141, "Si49–Si58–H90": 45}, "imaginary_wavenumber_per_cm": 776, "bonded_neighbours_Å": {"Si49": "O84 1.67, O86 1.74, H90 1.91, Si56 2.34, Si46 2.61, Si58 2.68", "Si58": "H81 1.50, H90 1.67, Si51 2.34, Si40 2.40, Si49 2.68", "O86": "H88 0.96, Si49 1.74", "H87": "N89 1.01", "N89": "H91 1.01, H92 1.01, H87 1.01", "H90": "Si58 1.67, Si49 1.91"}, "hirshfeld_charges_e": {"Si49": 0.24, "Si58": 0.1, "O86": -0.3, "H87": 0.11, "N89": -0.17, "H90": 0.0}, "gap_eV": {"r²SCAN+rVV10": 1.89, "HSE06-D3(BJ)": 2.33}, "dipole_e_Å": 0.47}, {"state": "the path's end", "is": "a minimum", "energy_eV": -0.34, "lengths_Å": {"Si49–O86": 1.63, "N89–H87": 1.01, "Si58–H90": 1.49, "O86–H87": 3.29, "N89–H90": 3.02, "Si49–Si58": 3.59}, "bonded_neighbours_Å": {"Si49": "O86 1.63, O84 1.65, Si46 2.35, Si56 2.37", "Si58": "H90 1.49, H81 1.49, Si51 2.34, Si40 2.34", "O86": "H88 1.01, Si49 1.63", "H87": "N89 1.01", "N89": "H87 1.01, H92 1.01, H91 1.01", "H90": "Si58 1.49"}, "hirshfeld_charges_e": {"Si49": 0.29, "Si58": 0.12, "O86": -0.28, "H87": 0.13, "N89": -0.2, "H90": -0.08}, "gap_eV": {"r²SCAN+rVV10": 2.06, "HSE06-D3(BJ)": 2.5}, "dipole_e_Å": 0.6}, {"state": "the surface after the step", "is": "a minimum", "lengths_Å": {"Si49–O86": 1.66, "Si58–H90": 1.48, "Si49–Si58": 3.62}, "stiff_vibrations_per_cm": [2149, 2155, 2186, 2206, 3678, 3777], "bonded_neighbours_Å": {"Si49": "O84 1.65, O86 1.66, Si46 2.35, Si56 2.36", "Si58": "H90 1.48, H81 1.49, Si40 2.34, Si51 2.34", "O86": "H88 0.96, Si49 1.66", "H90": "Si58 1.48"}, "hirshfeld_charges_e": {"Si49": 0.29, "Si58": 0.12, "O86": -0.26, "H90": -0.08}, "gap_eV": {"r²SCAN+rVV10": 2.07, "HSE06-D3(BJ)": 2.5}, "band_edges_from_the_vacuum_eV": {"r²SCAN+rVV10": {"highest_filled": -5.09, "lowest_empty": -3.02}, "HSE06-D3(BJ)": {"highest_filled": -5.33, "lowest_empty": -2.83}}, "dipole_e_Å": 0.14}, {"state": "the leaving gas", "is": "a molecule of NH₃", "lengths_Å": {"N89–H87": 1.01}, "stiff_vibrations_per_cm": [1662, 1666, 3447, 3569, 3571], "bonded_neighbours_Å": {"H87": "N89 1.01", "N89": "H87 1.01, H91 1.01, H92 1.01"}, "hirshfeld_charges_e": {"H87": 0.1, "N89": -0.3}, "homo_lumo_gap_eV": {"r²SCAN+rVV10": 6.21, "HSE06-D3(BJ)": 6.76}}]}, "structures": {"about": "Positions in Å of the reacting groups and the atoms that hold them, with the vacuum along +z. The minima and saddles are r²SCAN+rVV10's. The slab is periodic in its plane, so two bonded atoms may be printed a cell apart.", "the path's start": "Si40 7.68 6.80 12.96; Si46 5.76 2.72 12.95; Si49 5.76 4.05 14.88; Si51 9.61 4.09 14.85; Si56 3.85 5.43 14.86; Si58 7.67 5.42 14.87; H81 7.70 6.29 16.09; O84 5.74 3.02 16.17; O86 5.60 4.28 18.52; H87 6.55 4.00 18.68; H88 5.61 5.24 18.44; N89 8.09 3.15 18.55; H90 8.91 3.71 18.32; H91 8.35 2.54 19.31; H92 7.91 2.57 17.74", "the saddle": "Si40 7.63 6.72 12.98; Si46 5.79 2.89 13.15; Si49 5.53 4.14 15.43; Si51 9.76 4.07 14.78; Si56 3.77 5.56 14.80; Si58 7.85 5.41 14.97; H81 8.04 6.37 16.10; O84 5.39 2.55 15.94; O86 5.39 4.72 17.07; H87 6.98 3.78 17.98; H88 5.10 5.64 17.13; N89 7.76 3.45 17.42; H90 7.36 4.17 15.98; H91 8.65 3.72 17.81; H92 7.72 2.44 17.29", "the path's end": "Si40 7.74 6.84 12.94; Si46 5.69 2.64 12.95; Si49 5.41 3.60 15.07; Si51 9.63 4.16 14.91; Si56 3.93 5.44 14.90; Si58 8.12 5.95 15.07; H81 8.93 7.01 15.73; O84 4.43 2.82 16.16; O86 6.92 3.47 15.68; H87 7.16 3.39 18.96; H88 7.05 3.68 16.65; N89 7.29 4.14 18.28; H90 6.89 5.93 15.89; H91 6.63 4.87 18.52; H92 8.22 4.51 18.41"}, "run_times": ["relaxations with the learned potential PET-MAD and D3(BJ) (85 atoms): 46 s on 8 vCPUs (AMD EPYC).", "search for the step's paths with the learned potential PET-MAD and D3(BJ) (92 atoms): 6,423 s on 16 vCPUs (AMD EPYC).", "starts for a second search with the learned potential PET-MAD and D3(BJ) (92 atoms): 290 s on 8 vCPUs (AMD EPYC).", "searches for saddles and their ends with a learned potential, and not DFT (92 atoms): 94 s on one shared H100.", "search for the lowest product with the learned potential PET-MAD and D3(BJ), 2 runs (88 to 92 atoms): 634 to 696 s each on 16 vCPUs (AMD EPYC).", "first guesses at the step's saddles with the learned potential PET-MAD and D3(BJ) (88 atoms): 163 s on 16 vCPUs (Intel Xeon).", "relaxations with a learned potential, and not DFT (88 atoms): 36 s on one shared H100.", "checks of the proposed structures with the learned potential PET-MAD and D3(BJ) (88 atoms): 20 s on 8 vCPUs (AMD EPYC).", "search for adsorbed complexes with the learned potential PET-MAD and D3(BJ), 2 runs (92 atoms): 377 to 664 s each on 16 vCPUs (Intel Xeon).", "single points of a molecule or a capped cluster in HSE06-D3(BJ), ωB97M-V, r²SCAN+rVV10, in a triple-zeta basis, in PySCF, 8 runs (3 to 28 atoms): 12 to 418 s each on 8 vCPUs (AMD EPYC).", "CCSD(T) of a molecule or a capped cluster in a triple-zeta basis, with MP2 in a quadruple-zeta one, in PySCF, 5 runs (21 to 28 atoms): 407 to 1,614 s each on 16 vCPUs (AMD EPYC, Intel Xeon).", "CCSD(T) of a molecule or a capped cluster in a triple-zeta basis, with MP2 in a quadruple-zeta one, in PySCF, 3 runs (3 to 4 atoms): 6 to 10 s each on 8 vCPUs (AMD EPYC)."]}